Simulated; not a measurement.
{"formula": "ZrC", "space_group": "Fm-3m", "property": "sound speeds, the Debye temperature, and rough estimates of the thermal conductivity", "method": {"name": "Christoffel's equation for sound, starting from the crystal as relaxed in BLYP", "program": "dft", "run_in": "BLYP", "by_quantity": ["Debye temperature, longitudinal speed of sound, transverse speed of sound: BLYP, from the elastic constants"], "in_general": "The elastic constants, from strained cells in the ground state's own method, give the speeds and the Debye temperature. Cahill's model gives the conductivity of a glass, and Slack's formula a rough one for the crystal, with no scattering calculated and the anharmonicity guessed from Poisson's ratio. In our test on 51 measured crystals, with r²SCAN's elastic constants, Slack's was typically off by a factor of 2.6, either way. The ground state's own program gives the stresses. Our own scripts fit the elastic constants to them, and apply the published formulas."}, "structure": {"cell": {"a": 4.761}, "sites": [["Zr", "4a", 0, 0, 0], ["C", "4b", 0.5, 0.5, 0.5]], "relaxed_in": "BLYP", "starting_structure": "a measured one from the Crystallography Open Database"}, "values": {"longitudinal_sound_speed_of_a_polycrystal_in_km/s": 8.03, "shear_sound_speed_of_a_polycrystal_in_km/s": 4.89, "Debye_mean_of_the_sound_speeds_in_km/s": 5.4, "highest_sound_speed_in_any_direction_in_km/s": 8.06, "lowest_sound_speed_in_any_direction_in_km/s": 4.86, "acoustic_impedance_of_a_polycrystal_in_MRayl": 51.0, "Debye_temperature_from_the_elastic_constants_in_K": 675, "least_lattice_thermal_conductivity_at_300_K_by_Cahill's_model_in_W/(m_K)": 1.34, "lattice_thermal_conductivity_at_300_K_by_Slack's_formula_in_W/(m_K)": null}, "notes_on_the_results": {"notes": ["Sound, from the elastic constants by the DFT code's BLYP: in a polycrystal 8.03 km/s lengthwise and 4.89 in shear, from a bulk modulus of 207 GPa, a shear modulus of 152 GPa and a density of 6.35 g/cm³. Its acoustic impedance is 51.0 MRayl.", "The three waves' speeds in km/s are 8.06, 4.86 and 4.86 along a. Over all directions they range from 4.86 to 8.06.", "Debye temperature: 675 K, from a mean speed of 5.40 km/s, which is over the single crystal's directions and weights the slowest waves most.", "Cahill's model gives 1.34 W/(m K) at 300 K for the conductivity that its lattice would have as a glass, which is roughly the least that it could have.", "In BLYP it is a metal, whose electrons carry and scatter heat, so Slack's estimate is left out."]}, "run_times": {"this_calculation": ["BLYP relaxation in a fixed cell for the elastic constants, 2 runs (2 atoms, 24×24×24 k-mesh, 1 step): 3 s each on 16 vCPUs (Intel Xeon)."]}}